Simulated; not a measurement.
{"material": "amorphous SiO₂/largely crystalline HfO₂ with an oxide layer of 75% Zr and 25% La", "family": "dipole layers between amorphous silica and largely crystalline hafnia", "design": {"dopant": "La", "codopant": "Zr", "share": 75}, "added_cations_1e14_per_cm2": {"La": 1.81, "Zr": 5.44}, "method": "Learned potentials made this structure. NEP89 quenched the two films, and PET-MAD relaxed them, and then, with every mass set to 25 u, melted the middle of the stack at 5000 K, held it at 3200 K for 4.5 ps, cooled it to 1400 K in 9 ps and then to 100 K, and relaxed it. r²SCAN at 500 eV (PAW, Γ point, dipole correction) then relaxed it for up to 12 steps, towards 0.12 eV/Å. Atoms tagged 0 stayed where the potentials put them, and those tagged 2 moved as one body. The undoped stacks' and crystalline oxides' values were calculated beforehand in the DFT code, with the same PAW files. A threshold shift is the vacuum step of a blank, which is the same stack with a layer of HfO₂, less this stack's.", "check_against_measurements": "This method missed its check: for six elements, differences between mean shifts were 0.32 V off, where 0.25 was allowed and predicting no change gives 0.44. That supports a large change's direction, and not its size. The other quantities are unchecked. No measured shift was compared for Zr.", "limits": "There is no silicon channel, gate metal or fixed charge, and the layer was put at the interface by hand. The potentials have no explicit long-range electrostatics. PET-MAD's energies favour large dipoles more than r²SCAN's do, so it probably exaggerates differences between layers. The slab's free faces can set its gap. The melt's height is fixed by an assumed volume for each oxide, which the added thickness mostly repeats.", "note": "This is one small glass. Its step scatters from glass to glass by 0.6 to 1.2 V, depending on the layer, so only the mean of many is a prediction. A state's shares are as the DFT code divides it among the atoms, and another division would give other shares.", "zero_of_the_shifts": "The blank only adds HfO₂ to HfO₂, which should shift nothing, yet its vacuum step lies 0.26 ± 0.05 V from that of the stack with no layer, for an unknown cause. So the zero of these shifts is unsure by about that much, and those from the blank were mostly more negative than the measured ones. This layer's mean shift is negative from the blank and positive from the stack with no layer, so the calculation doesn't show which way it moves a threshold.", "threshold_shift_of_all_cells_V": {"mean": -0.254, "standard_error": 0.067, "cells": 128, "mean_from_the_stack_with_no_layer": 0.01}, "r2SCAN": {"vacuum_step_hafnia_less_silica_eV": -1.017, "slab_gap_eV": 4.118, "highest_filled_state_shares": {"Si": 0.01, "O": 0.94, "Hf": 0.04, "Zr": 0.01, "La": 0.0}, "lowest_empty_state_shares": {"Si": 0.01, "O": 0.33, "Hf": 0.04, "Zr": 0.59, "La": 0.03}, "threshold_shift_V": -1.125, "largest_force_left_eV_per_angstrom": 0.491, "dopants": {"La": {"effective_coordination_number": 4.94, "oxygen_bond_angstrom": 2.394, "share_of_its_oxygens_on_Si": 0.67, "share_of_its_oxygens_on_Hf": 0.58}, "Zr": {"effective_coordination_number": 5.3, "oxygen_bond_angstrom": 2.077, "share_of_its_oxygens_on_Si": 0.19, "share_of_its_oxygens_on_Hf": 0.74}}, "Si_O_Si_bridges": 40, "oxygens_on_one_Si": 16, "O_O_bonds": 0}, "structure_from_the_learned_potentials": {"cell_angstrom": [10.5, 10.5, 29.0], "elements": "Si Si O O O Si O Si Si O O Si O O Si O O O O O O Si O O Si Si Si Si O O O Si O O O O Si O Si O O O O O Si O O O Si O O Si O Si O O Si O O O Si O Si O O O O O Si O Si O Hf O Hf O O O O O O O O O Hf Hf Hf Hf O O O O O O O Hf Hf Hf O O O O O Hf Hf O O O O Hf O Hf O O O Hf O Hf Hf O Hf O O Hf O O O O Hf Hf Hf O Hf O O O O O Hf O Hf O O O O Zr O O O O La Zr O O O O O O O Zr Zr O Zr La O O Zr", "tags": "11010011101110000100101101000010011000100000001101111100010111110011101111111111112121212122211211222122222122221212212212121221212111212111122211111111111111111111111", "positions_angstrom": [[8.309, 5.295, 12.278], [5.831, 7.561, 9.474], [6.332, 1.3, 5.102], [1.383, 4.464, 12.832], [5.314, 8.679, 8.309], [4.929, 1.329, 5.955], [3.954, 9.288, 14.778], [7.096, 3.406, 10.039], [10.4, 7.6, 11.997], [9.841, 3.925, 6.829], [5.563, 3.664, 9.864], [3.657, 7.842, 15.421], [10.238, 2.782, 11.374], [1.359, 10.039, 5.348], [8.41, 9.022, 7.296], [3.289, 8.158, 5.528], [5.456, 6.79, 6.325], [7.671, 4.216, 11.308], [3.045, 9.826, 7.541], [9.927, 9.384, 6.867], [4.52, 6.739, 9.876], [8.284, 3.799, 7.29], [1.887, 1.513, 10.606], [10.18, 8.62, 10.745], [10.483, 0.13, 5.993], [6.176, 7.431, 12.476], [7.74, 1.018, 5.876], [6.879, 6.454, 7.019], [4.402, 2.863, 6.035], [0.426, 1.409, 6.863], [9.963, 8.205, 13.492], [3.821, 6.833, 6.308], [3.861, 0.31, 5.265], [5.917, 10.288, 11.6], [6.686, 3.359, 14.874], [8.003, 7.577, 6.691], [0.567, 2.962, 7.255], [3.082, 6.84, 7.786], [0.423, 1.897, 10.15], [7.867, 2.301, 6.862], [8.279, 9.181, 8.888], [9.19, 0.723, 5.122], [6.716, 6.516, 8.638], [3.444, 5.372, 5.681], [4.472, 10.071, 8.314], [1.948, 3.514, 6.68], [5.139, 7.361, 15.901], [4.096, 0.019, 9.84], [2.856, 9.693, 5.911], [7.042, 6.079, 12.888], [4.611, 1.856, 11.765], [3.468, 5.883, 9.026], [6.531, 7.84, 10.9], [7.175, 0.817, 11.555], [8.104, 3.951, 8.882], [0.556, 2.949, 8.873], [3.469, 4.04, 6.631], [10.04, 0.604, 9.657], [7.447, 10.14, 6.658], [6.815, 8.539, 13.478], [3.341, 0.143, 14.161], [5.848, 5.16, 19.812], [0.103, 3.527, 12.78], [9.176, 4.301, 13.316], [3.98, 4.497, 8.136], [5.157, 0.792, 7.489], [2.551, 5.371, 10.236], [7.314, 1.785, 10.264], [4.388, 0.284, 11.431], [7.414, 4.981, 6.594], [9.23, 9.78, 10.147], [8.41, 10.274, 11.47], [2.283, 3.529, 18.27], [2.479, 8.164, 16.554], [7.675, 6.278, 19.749], [3.324, 10.279, 12.538], [0.583, 7.479, 18.209], [7.598, 9.998, 18.257], [0.738, 2.154, 18.089], [5.292, 4.822, 17.047], [5.874, 2.458, 20.247], [9.264, 7.699, 20.07], [2.377, 9.444, 23.89], [9.476, 2.848, 16.313], [2.375, 2.76, 22.364], [2.458, 8.901, 18.521], [5.874, 8.009, 22.37], [6.657, 6.222, 16.483], [4.125, 6.606, 21.884], [5.952, 7.722, 20.29], [9.377, 9.44, 23.895], [7.625, 9.128, 22.077], [2.374, 1.384, 23.837], [9.371, 5.147, 19.942], [2.441, 10.42, 20.046], [4.127, 0.095, 23.462], [2.931, 5.969, 12.626], [7.639, 1.014, 19.774], [2.376, 6.634, 23.84], [0.626, 9.128, 22.074], [0.628, 6.607, 21.883], [8.406, 0.38, 14.893], [0.625, 3.878, 22.072], [5.875, 2.761, 22.364], [7.626, 0.094, 23.463], [2.373, 4.193, 23.891], [7.624, 6.608, 21.884], [2.31, 2.484, 20.153], [4.124, 1.357, 21.88], [7.626, 5.344, 23.463], [0.628, 1.356, 21.879], [9.376, 2.76, 22.364], [2.591, 5.178, 19.482], [5.877, 4.189, 23.894], [0.548, 4.799, 18.074], [4.125, 5.344, 23.465], [7.627, 1.356, 21.88], [5.289, 2.829, 13.48], [0.626, 5.344, 23.462], [9.376, 6.631, 23.837], [0.695, 0.977, 19.792], [4.126, 3.878, 22.076], [2.329, 7.658, 20.213], [9.376, 8.01, 22.368], [4.206, 7.633, 18.424], [4.129, 9.13, 22.073], [9.376, 1.38, 23.833], [9.426, 2.466, 20.109], [2.377, 8.01, 22.367], [4.184, 6.347, 19.87], [0.626, 0.095, 23.46], [9.415, 10.451, 19.952], [5.974, 3.63, 18.432], [9.41, 6.322, 11.699], [5.875, 9.438, 23.898], [4.148, 2.605, 18.304], [9.376, 4.191, 23.892], [4.139, 10.166, 18.21], [4.129, 1.126, 19.766], [5.859, 10.455, 20.081], [0.635, 6.186, 19.701], [5.877, 1.378, 23.832], [7.626, 3.878, 22.074], [5.873, 6.629, 23.839], [1.432, 7.202, 12.134], [5.816, 9.008, 18.659], [9.661, 8.757, 16.354], [4.608, 7.116, 12.613], [7.757, 4.914, 17.992], [4.135, 4.276, 12.777], [3.399, 3.187, 10.362], [9.355, 3.576, 18.342], [0.028, 2.373, 13.964], [0.737, 10.048, 18.24], [2.156, 3.329, 16.248], [7.201, 7.416, 18.062], [8.197, 6.856, 15.42], [1.937, 0.5, 14.913], [2.783, 6.719, 14.575], [9.463, 9.015, 18.382], [0.901, 1.969, 15.806], [4.316, 1.424, 14.417], [8.417, 8.86, 14.589], [0.502, 6.987, 15.832], [7.128, 1.803, 12.863], [7.548, 2.335, 18.244], [8.358, 2.333, 14.607]]}, "structure_after_r2SCAN": {"cell_angstrom": [10.5, 10.5, 29.0], "elements": "Si Si O O O Si O Si Si O O Si O O Si O O O O O O Si O O Si Si Si Si O O O Si O O O O Si O Si O O O O O Si O O O Si O O Si O Si O O Si O O O Si O Si O O O O O Si O Si O Hf O Hf O O O O O O O O O Hf Hf Hf Hf O O O O O O O Hf Hf Hf O O O O O Hf Hf O O O O Hf O Hf O O O Hf O Hf Hf O Hf O O Hf O O O O Hf Hf Hf O Hf O O O O O Hf O Hf O O O O Zr O O O O La Zr O O O O O O O Zr Zr O Zr La O O Zr", "tags": "11010011101110000100101101000010011000100000001101111100010111110011101111111111112121212122211211222122222122221212212212121221212111212111122211111111111111111111111", "positions_angstrom": [[8.19, 5.16, 12.171], [5.804, 7.541, 9.458], [6.332, 1.3, 5.102], [1.258, 4.301, 12.782], [5.314, 8.679, 8.309], [4.929, 1.329, 5.955], [3.995, 8.889, 14.681], [7.09, 3.259, 9.949], [10.282, 7.395, 11.816], [9.841, 3.925, 6.829], [5.561, 3.317, 9.613], [3.651, 7.385, 15.194], [10.048, 2.761, 11.228], [1.359, 10.039, 5.348], [8.41, 9.022, 7.296], [3.289, 8.158, 5.528], [5.456, 6.79, 6.325], [7.432, 4.079, 11.29], [3.045, 9.826, 7.541], [9.927, 9.384, 6.867], [4.504, 6.686, 9.843], [8.284, 3.799, 7.29], [1.788, 1.508, 10.708], [10.148, 8.488, 10.624], [10.483, 0.13, 5.993], [6.063, 7.312, 12.43], [7.74, 1.018, 5.876], [6.879, 6.454, 7.019], [4.402, 2.863, 6.035], [0.426, 1.409, 6.863], [9.768, 7.972, 13.282], [3.821, 6.833, 6.308], [3.861, 0.31, 5.265], [5.963, 10.227, 11.45], [6.586, 3.425, 14.905], [8.003, 7.577, 6.691], [0.567, 2.962, 7.255], [3.082, 6.84, 7.786], [0.364, 1.865, 10.115], [7.867, 2.301, 6.862], [8.279, 9.181, 8.888], [9.19, 0.723, 5.122], [6.716, 6.516, 8.638], [3.444, 5.372, 5.681], [4.472, 10.071, 8.314], [1.948, 3.514, 6.68], [5.076, 6.693, 15.581], [4.044, 0.051, 9.804], [2.856, 9.693, 5.911], [6.963, 5.982, 12.793], [4.541, 1.727, 11.772], [3.452, 5.844, 8.998], [6.476, 7.799, 10.894], [7.218, 0.74, 11.504], [8.104, 3.951, 8.882], [0.556, 2.949, 8.873], [3.469, 4.04, 6.631], [10.063, 0.532, 9.611], [7.447, 10.14, 6.658], [6.627, 8.412, 13.474], [3.418, -0.228, 14.076], [6.018, 4.361, 19.77], [-0.029, 3.389, 12.664], [9.073, 4.192, 13.227], [3.98, 4.497, 8.136], [5.157, 0.792, 7.489], [2.562, 5.238, 10.192], [7.444, 1.678, 10.215], [4.419, 0.164, 11.386], [7.414, 4.981, 6.594], [9.247, 9.727, 10.126], [8.473, 10.213, 11.492], [2.34, 2.918, 17.984], [2.44, 7.669, 16.281], [7.641, 5.61, 19.376], [3.428, 9.986, 12.444], [0.388, 6.721, 17.732], [7.587, 9.353, 17.847], [0.774, 1.476, 17.659], [4.894, 4.58, 17.497], [5.884, 1.708, 19.86], [9.278, 6.995, 19.748], [2.382, 8.672, 23.496], [9.5, 2.602, 16.046], [2.38, 1.988, 21.971], [2.484, 8.278, 18.244], [5.879, 7.237, 21.976], [6.652, 5.521, 16.054], [4.13, 5.834, 21.49], [5.971, 6.984, 19.879], [9.381, 8.668, 23.501], [7.63, 8.356, 21.684], [2.379, 0.612, 23.443], [9.316, 4.459, 19.558], [2.448, 9.758, 19.712], [4.132, -0.677, 23.068], [2.87, 5.752, 12.389], [7.633, 0.305, 19.372], [2.38, 5.862, 23.446], [0.63, 8.355, 21.68], [0.633, 5.835, 21.489], [8.329, 0.208, 14.771], [0.63, 3.106, 21.678], [5.88, 1.989, 21.971], [7.631, -0.679, 23.069], [2.378, 3.42, 23.497], [7.629, 5.836, 21.49], [2.313, 1.775, 19.756], [4.129, 0.584, 21.487], [7.631, 4.572, 23.069], [0.633, 0.584, 21.485], [9.38, 1.988, 21.97], [2.574, 4.496, 19.253], [5.882, 3.417, 23.5], [0.587, 4.064, 17.855], [4.13, 4.572, 23.072], [7.632, 0.584, 21.486], [5.165, 2.658, 13.482], [0.631, 4.571, 23.068], [9.381, 5.859, 23.444], [0.678, 0.295, 19.396], [4.131, 3.106, 21.683], [2.22, 6.968, 19.798], [9.38, 7.238, 21.975], [4.174, 7.058, 18.112], [4.134, 8.358, 21.679], [9.38, 0.608, 23.439], [9.46, 1.735, 19.742], [2.382, 7.238, 21.974], [4.314, 5.529, 19.314], [0.631, -0.677, 23.067], [9.389, 9.743, 19.598], [5.934, 2.994, 18.236], [9.289, 6.125, 11.477], [5.88, 8.666, 23.505], [4.187, 1.92, 17.927], [9.381, 3.418, 23.498], [4.144, 9.54, 17.837], [4.136, 0.416, 19.372], [5.866, 9.732, 19.708], [0.638, 5.532, 19.323], [5.882, 0.606, 23.438], [7.631, 3.106, 21.681], [5.878, 5.857, 23.446], [1.296, 6.974, 12.025], [5.819, 8.316, 18.272], [9.622, 8.368, 16.022], [4.507, 6.926, 12.488], [7.615, 4.248, 17.59], [4.051, 4.071, 12.688], [3.42, 2.985, 10.201], [9.326, 2.98, 18.088], [-0.129, 2.127, 13.723], [0.715, 9.321, 17.955], [2.204, 2.852, 15.918], [7.206, 6.749, 17.688], [8.08, 6.453, 15.179], [1.939, 0.096, 14.669], [2.7, 6.356, 14.321], [9.435, 8.315, 18.079], [0.888, 1.571, 15.504], [4.365, 1.084, 14.358], [8.321, 8.662, 14.475], [0.448, 6.594, 15.341], [7.031, 1.72, 12.822], [7.552, 1.704, 17.896], [8.293, 2.145, 14.516]]}, "run_times": ["melt and quench of 2 cells with the learned potential PET-MAD, 64 runs (167 atoms): 2,457 to 5,868 s each on 4 vCPUs (AMD EPYC, Intel Xeon).", "r²SCAN relaxation, 128 runs (167 atoms): 83 to 925 s each on 16 vCPUs (AMD EPYC, Intel Xeon).", "HSE06 single point, 4 runs (167 atoms): 431 to 597 s each on 16 vCPUs (AMD EPYC)."]}